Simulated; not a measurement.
{"formula": "Ba3Hf2TiO9", "space_group": "P-3m1", "property": "surface energy and band edges", "of": {"face": "(1 0 -1 2)", "termination": "half a plane of O, with Ba3Hf2TiO3 at 1.45 Å beneath it as cut"}, "method": {"name": "r²SCAN on a slab, with HSE06 for the band edges that are marked so", "program": "dft", "known_error": "In our tests on ten faces, ionisation energies were on average 0.4 eV off in HSE06 and 0.8 in r²SCAN, and up to 1.1 and 1.7 too low (MgO), and seven faces' affinities 0.3 and 0.4 eV off on average, and up to 0.9 and 1.2; the surface energy is untested."}, "notes": ["The band edges are the crystal's own, and leave out the face's states in the gap.", "The cut leaves half of one plane on each side, and a face that ends in a whole plane can have very different values.", "The cut breaks 25.1 Ba–O (2.89 to 2.93 Å), 5.6 Hf–O (2.08 to 2.10 Å) and 2.8 Ti–O (1.99 Å) bonds per nm², for the two new faces together.", "The slab is bare and stoichiometric. A learned potential (PET-OMat) chose its cut and starting positions, from which r²SCAN relaxed it, with its middle held. A reconstruction may have been missed.", "The values leave out spin–orbit coupling.", "The remaining notes are on the crystal's structure and ground state.", "In a wide-gap oxide of Ti, V, Nb, Ta, Mo or W, the gap in r²SCAN is typically 0 to 15% below the measured edge of absorption, by our tests."], "structure": {"cell": {"a": 5.816, "c": 7.128}, "sites": [["Ba", "1a", 0, 0, 0], ["Ba", "2d", "1/3", "2/3", 0.3363], ["Hf", "2d", "1/3", "2/3", 0.8284], ["Ti", "1b", 0, 0, 0.5], ["O", "3e", 0.5, 0, 0], ["O", "6i", 0.162, 0.838, 0.6606]], "relaxed_in": "r²SCAN", "starting_structure": "a calculated one from the Alexandria database", "slab": {"atoms": 90, "thickness_A": 17.5, "surface_cell": {"a": 5.82, "b": 12.34, "gamma": 90.0}}}, "values": {"surface_energy_J_per_m2": 1.41, "ionisation_energy_eV": 6.36, "electron_affinity_eV": 3.25, "ionisation_energy_hse06_eV": 7.05, "electron_affinity_hse06_eV": 2.84, "gap_at_face_eV": 2.91, "filled_surface_states_above_valence_top_eV": 0.2, "tensile_surface_stress_averaged_over_directions_N_per_m": 0.0, "outer_atoms_move_out_from_slab_middle_A": {"O": -0.34}}, "ground_state": {"method": "r²SCAN", "program": "dft", "energy_above_hull_meV_per_atom": 5, "magnetic_order": "none"}, "notes_on_the_results": {"notes": ["Another cut of this face gives 1.53 J/m²."]}, "run_times": {"this_property": ["The learned potential PET-OMat, first guess at the structure, which DFT may not use (15 atoms): 8 s on 4 vCPUs (Intel Xeon).", "The learned potential PET-OMat, screening and relaxations of candidate slabs, 4 runs (at most 128 atoms): from 45 s (1 face) to 7.4 min (13 faces) on 16 vCPUs, summing to 11 min.", "r²SCAN single point, 12 runs (cell with vacuum): from 15 s (45 atoms, 6 k-points) to 83 s (75 atoms, 16 k-points) on 16 vCPUs, summing to 7.8 min.", "r²SCAN single point, 5 runs: from 23 s (15 atoms, 72 k-points) to 33 s (15 atoms, 96 k-points) on 4 vCPUs, summing to 2.4 min.", "r²SCAN relaxation in a fixed cell, 8 runs (cell with vacuum): from 27 s (45 atoms, 9 k-points, 5 steps) to 82 s (90 atoms, 6 k-points, 11 steps) on 16 vCPUs, summing to 8.1 min.", "r²SCAN single point with band energies, 4 runs (cell with vacuum): from 85 s (60 atoms, 12 k-points, bands at 29 k-points) to 2.6 min (90 atoms, 8 k-points, bands at 18 k-points) on 16 vCPUs (AMD EPYC), summing to 8.2 min.", "r²SCAN single point with band energies (15 atoms, 36 k-points, bands at 1 k-point): 12 s on 4 vCPUs (Intel Xeon).", "HSE06 single point with band energies (15 atoms, 36 k-points, bands at 1 k-point): 13 s on 16 vCPUs (AMD EPYC).", "HSE06 single point, 4 runs (cell with vacuum): from 70 s (45 atoms, 6 k-points) to 3.9 min (60 atoms, 3 k-points) on 16 vCPUs, summing to 8.7 min.", "Together these used 12 vCPU-hours.", "These runs were for 4 cuts of its faces together."]}}